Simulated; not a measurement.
{"material": "amorphous SiO₂/largely crystalline HfO₂ with an oxide layer of Sc, at 3.6×10¹⁴ cations/cm²", "family": "thinner and thicker dipole layers between amorphous silica and largely crystalline hafnia", "design": {"dopant": "Sc", "codopant": null, "share": 50, "cations": 4}, "added_cations_1e14_per_cm2": {"Sc": 3.63}, "method": "Learned potentials made this structure. NEP89 quenched the two films, and PET-MAD relaxed them, and then, with every mass set to 25 u, melted the middle of the stack at 5000 K, held it at 3200 K for 4.5 ps, cooled it to 1400 K in 9 ps and then to 100 K, and relaxed it. r²SCAN at 500 eV (PAW, Γ point, dipole correction) then relaxed it for up to 12 steps, towards 0.12 eV/Å. Atoms tagged 0 stayed where the potentials put them, and those tagged 2 moved as one body. The undoped stacks' and crystalline oxides' values were calculated beforehand in the DFT code, with the same PAW files. A threshold shift is the vacuum step of a blank, which is the same stack with a layer of HfO₂, less this stack's. The blank's layer has as many cations as this one. What HSE06 adds to the blank is taken from a blank with eight. No cell was tested for whether bonds still join the silica to the hafnia.", "check_against_measurements": "At this dose the method failed its check. With La, Al and Y, mean shifts from the blank were 0.165 V off, where predicting no shift gives 0.166, though the three came out in the measured order. From the stack with no layer, which wasn't the check's zero, they were 0.05 V off. The measured values were interpolated or scaled from other doses, and the other elements and quantities are unchecked at this one. Measured with Sc alone, in other stacks: −0.05 V for a whole film of its oxide, with fixed charge taken out (Adachi et al., ECS Transactions 11(4), 157, 2007).", "limits": "There is no silicon channel, gate metal or fixed charge, and the layer was put at the interface by hand. The potentials have no explicit long-range electrostatics. PET-MAD's energies favour large dipoles more than r²SCAN's do, so it probably exaggerates differences between layers. The slab's free faces can set its gap. The melt's height is fixed by an assumed volume for each oxide, which the added thickness mostly repeats.", "note": "This is one small glass. Its step scatters from glass to glass by 0.6 to 1.2 V, depending on the layer, so only the mean of many is a prediction. A state's shares are as the DFT code divides it among the atoms, and another division would give other shares.", "zero_of_the_shifts": "The blank only adds HfO₂ to HfO₂, which should shift nothing, yet its vacuum step lies 0.21 ± 0.05 V from that of the stack with no layer, for an unknown cause. So the zero of these shifts is unsure by about that much, and those from the blank were mostly more negative than the measured ones. This layer's mean shift is negative from the blank and positive from the stack with no layer, so the calculation doesn't show which way it moves a threshold.", "threshold_shift_of_all_cells_V": {"mean": -0.007, "standard_error": 0.067, "cells": 128, "mean_from_the_stack_with_no_layer": 0.206}, "r2SCAN": {"vacuum_step_hafnia_less_silica_eV": -2.526, "slab_gap_eV": 3.329, "highest_filled_state_shares": {"Si": 0.04, "O": 0.95, "Hf": 0.0, "Sc": 0.01}, "lowest_empty_state_shares": {"Si": 0.0, "O": 0.4, "Hf": 0.6, "Sc": 0.0}, "threshold_shift_V": 1.515, "largest_force_left_eV_per_angstrom": 0.094, "dopants": {"Sc": {"effective_coordination_number": 3.73, "oxygen_bond_angstrom": 2.01, "share_of_its_oxygens_on_Si": 0.73, "share_of_its_oxygens_on_Hf": 0.4}}, "Si_O_Si_bridges": 41, "oxygens_on_one_Si": 14, "O_O_bonds": 0}, "structure_from_the_learned_potentials": {"cell_angstrom": [10.5, 10.5, 28.0], "elements": "Si O Si Si Si O O O O Si O O Si O O O O O Si O O Si O O Si Si O Si O Si O O O O Si O O Si O Si O O O Si Si O Si Si Si O Si O O O Si O O O O O O O O Si O O O O O Si O O Hf O Hf O O O O O O Hf O O O Hf Hf O Hf O O Hf Hf Hf O O Hf O Hf O O Hf Hf Hf O Hf O O O Hf O O Hf Hf Hf O O O O O O Hf O O Hf O O O O O O O O O O Hf O O Hf Hf O O O O O O Sc O O Sc Sc O Sc O", "tags": "0000100111000100000111001101100111011011100001101100001110011011110010002212121222122121222221112111211221222211221221211221112222211111121111111111111111", "positions_angstrom": [[8.664, 9.329, 6.405], [10.185, 8.838, 6.344], [7.684, 6.596, 6.258], [7.259, 2.282, 8.684], [7.913, 8.452, 11.818], [2.057, 10.131, 6.326], [5.978, 1.662, 7.89], [2.379, 5.731, 11.343], [4.262, 7.353, 12.132], [2.78, 2.356, 9.28], [9.453, 3.037, 5.411], [3.985, 9.291, 7.801], [4.941, 5.082, 6.431], [9.896, 9.984, 9.911], [10.035, 4.465, 7.66], [1.264, 8.725, 8.39], [8.048, 9.364, 7.925], [1.68, 3.224, 8.457], [7.469, 8.053, 8.724], [4.855, 8.561, 14.4], [3.554, 7.287, 9.604], [1.154, 8.608, 14.002], [6.226, 5.941, 5.915], [8.746, 0.332, 5.794], [5.233, 4.337, 9.348], [3.807, 6.384, 10.92], [8.416, 2.32, 7.568], [8.92, 0.513, 10.738], [4.178, 3.138, 9.425], [5.539, 1.998, 6.344], [4.389, 0.881, 6.074], [10.48, 5.564, 12.478], [0.443, 7.527, 10.502], [7.796, 1.278, 9.833], [3.386, 0.126, 7.115], [2.18, 2.192, 10.764], [0.397, 4.84, 10.128], [2.026, 5.938, 6.278], [8.136, 10.057, 11.811], [5.331, 7.404, 13.375], [6.744, 3.706, 9.304], [6.88, 1.986, 5.421], [7.811, 8.13, 5.657], [4.512, 8.522, 9.102], [0.859, 4.606, 8.574], [9.748, 1.696, 11.464], [2.839, 1.929, 13.899], [1.22, 8.806, 6.768], [0.806, 6.112, 11.151], [4.967, 5.284, 10.643], [9.922, 4.499, 6.031], [8.8, 5.603, 5.636], [1.813, 5.718, 7.879], [5.887, 7.891, 8.584], [9.668, 6.537, 13.594], [2.551, 1.329, 15.412], [6.623, 8.013, 12.643], [4.932, 5.23, 8.035], [3.539, 5.602, 5.813], [1.88, 9.892, 10.602], [5.459, 5.895, 13.953], [0.9, 5.006, 5.515], [4.698, 9.483, 10.374], [0.748, 9.057, 9.885], [7.892, 7.957, 10.271], [9.068, 7.666, 12.617], [4.967, 3.49, 6.12], [1.839, 7.519, 6.025], [1.992, 8.361, 12.703], [8.409, 1.913, 5.997], [7.998, 6.759, 7.872], [3.024, 1.074, 8.359], [6.282, 5.235, 21.063], [7.394, 3.485, 20.773], [5.032, 0.134, 18.385], [10.115, 10.483, 20.575], [8.626, 5.774, 14.576], [7.724, 1.736, 22.587], [8.568, 3.743, 17.053], [4.916, 1.733, 22.539], [10.114, 3.478, 20.571], [3.618, 10.482, 22.162], [0.863, 8.85, 18.947], [2.146, 10.482, 20.77], [7.395, 10.487, 20.773], [1.912, 8.709, 17.168], [1.03, 1.732, 21.052], [6.112, 5.112, 18.99], [1.032, 8.732, 21.055], [2.474, 8.734, 22.584], [2.473, 1.735, 22.578], [8.87, 3.483, 22.16], [1.032, 5.231, 21.053], [10.02, 3.379, 18.413], [0.818, 1.757, 18.943], [5.783, 0.528, 16.516], [6.283, 8.737, 21.061], [3.358, 10.195, 17.321], [9.843, 7.179, 18.479], [8.344, 6.292, 17.668], [4.866, 10.485, 20.579], [2.1, 5.33, 17.31], [4.47, 4.624, 15.169], [8.869, 10.485, 22.162], [7.726, 5.234, 22.589], [2.26, 1.8, 17.364], [10.168, 1.734, 22.531], [4.916, 5.234, 22.537], [2.144, 6.982, 20.771], [6.28, 1.736, 21.062], [0.308, 7.283, 14.456], [0.474, 5.206, 18.894], [3.618, 6.982, 22.163], [3.616, 3.482, 22.162], [9.937, 10.488, 18.498], [10.113, 6.982, 20.571], [4.916, 8.732, 22.534], [2.239, 8.953, 15.22], [2.473, 5.232, 22.584], [3.589, 0.576, 13.324], [8.782, 1.593, 18.295], [8.872, 6.983, 22.163], [7.726, 8.739, 22.588], [0.669, 0.188, 16.874], [4.848, 3.542, 18.445], [0.76, 6.989, 17.069], [4.865, 6.983, 20.578], [10.168, 5.231, 22.528], [4.865, 3.483, 20.579], [2.145, 3.484, 20.766], [10.168, 8.728, 22.531], [5.733, 8.734, 18.825], [8.861, 8.912, 18.225], [3.275, 7.408, 17.661], [3.566, 5.178, 18.693], [5.033, 6.808, 18.384], [0.991, 3.463, 17.033], [7.394, 6.986, 20.778], [7.391, 1.924, 16.768], [7.538, 5.31, 16.231], [3.538, 3.464, 16.852], [5.67, 6.115, 16.588], [8.691, 1.368, 15.449], [1.278, 2.244, 13.479], [3.813, 3.206, 13.927], [6.197, 1.848, 18.797], [0.048, 0.987, 14.908], [0.136, 9.871, 13.986], [3.681, 1.78, 18.75], [3.327, 9.577, 11.801], [0.67, 2.923, 11.66], [6.146, 3.581, 16.298], [4.087, 10.123, 15.192], [2.844, 5.602, 15.523]]}, "structure_after_r2SCAN": {"cell_angstrom": [10.5, 10.5, 28.0], "elements": "Si O Si Si Si O O O O Si O O Si O O O O O Si O O Si O O Si Si O Si O Si O O O O Si O O Si O Si O O O Si Si O Si Si Si O Si O O O Si O O O O O O O O Si O O O O O Si O O Hf O Hf O O O O O O Hf O O O Hf Hf O Hf O O Hf Hf Hf O O Hf O Hf O O Hf Hf Hf O Hf O O O Hf O O Hf Hf Hf O O O O O O Hf O O Hf O O O O O O O O O O Hf O O Hf Hf O O O O O O Sc O O Sc Sc O Sc O", "tags": "0000100111000100000111001101100111011011100001101100001110011011110010002212121222122121222221112111211221222211221221211221112222211111121111111111111111", "positions_angstrom": [[8.664, 9.329, 6.405], [10.185, 8.838, 6.344], [7.684, 6.596, 6.258], [7.259, 2.282, 8.684], [8.02, 8.52, 11.794], [2.057, 10.131, 6.326], [5.978, 1.662, 7.89], [2.459, 5.758, 11.393], [4.379, 7.374, 12.147], [2.797, 2.364, 9.27], [9.453, 3.037, 5.411], [3.985, 9.291, 7.801], [4.941, 5.082, 6.431], [9.959, 10.034, 9.9], [10.035, 4.465, 7.66], [1.264, 8.725, 8.39], [8.048, 9.364, 7.925], [1.68, 3.224, 8.457], [7.469, 8.053, 8.724], [4.978, 8.715, 14.363], [3.566, 7.306, 9.646], [1.316, 8.766, 14.02], [6.226, 5.941, 5.915], [8.746, 0.332, 5.794], [5.248, 4.343, 9.342], [3.882, 6.411, 10.952], [8.416, 2.32, 7.568], [8.989, 0.572, 10.714], [4.192, 3.146, 9.418], [5.539, 1.998, 6.344], [4.389, 0.881, 6.074], [10.6, 5.657, 12.517], [0.545, 7.579, 10.546], [7.824, 1.301, 9.837], [3.386, 0.126, 7.115], [2.235, 2.215, 10.772], [0.464, 4.88, 10.148], [2.026, 5.938, 6.278], [8.228, 10.122, 11.803], [5.453, 7.526, 13.367], [6.756, 3.71, 9.3], [6.88, 1.986, 5.421], [7.811, 8.13, 5.657], [4.512, 8.522, 9.102], [0.859, 4.606, 8.574], [9.817, 1.77, 11.422], [3.009, 2.107, 13.873], [1.22, 8.806, 6.768], [0.9, 6.155, 11.162], [5.013, 5.294, 10.643], [9.922, 4.499, 6.031], [8.8, 5.603, 5.636], [1.813, 5.718, 7.879], [5.887, 7.891, 8.584], [9.82, 6.678, 13.598], [2.774, 1.537, 15.41], [6.743, 8.117, 12.645], [4.932, 5.23, 8.035], [3.539, 5.602, 5.813], [1.948, 9.935, 10.576], [5.663, 6.046, 13.998], [0.9, 5.006, 5.515], [4.756, 9.503, 10.352], [0.804, 9.098, 9.883], [7.938, 7.985, 10.264], [9.193, 7.766, 12.598], [4.967, 3.49, 6.12], [1.839, 7.519, 6.025], [2.169, 8.494, 12.738], [8.409, 1.913, 5.997], [7.998, 6.759, 7.872], [3.024, 1.074, 8.359], [6.536, 5.485, 21.074], [7.648, 3.735, 20.783], [5.288, 0.368, 18.371], [10.369, 10.732, 20.586], [8.796, 5.922, 14.604], [7.979, 1.986, 22.597], [8.774, 3.994, 17.12], [5.17, 1.982, 22.549], [10.368, 3.728, 20.581], [3.872, 10.732, 22.172], [1.118, 9.097, 18.965], [2.4, 10.731, 20.78], [7.65, 10.737, 20.784], [2.151, 8.945, 17.187], [1.284, 1.982, 21.062], [6.367, 5.35, 18.999], [1.286, 8.982, 21.065], [2.728, 8.983, 22.595], [2.727, 1.985, 22.588], [9.124, 3.732, 22.17], [1.286, 5.481, 21.063], [10.273, 3.62, 18.416], [1.083, 2.0, 18.955], [6.048, 0.756, 16.532], [6.537, 8.986, 21.072], [3.618, 10.406, 17.306], [10.076, 7.421, 18.482], [8.577, 6.564, 17.653], [5.12, 10.735, 20.589], [2.338, 5.594, 17.322], [4.66, 4.779, 15.169], [9.123, 10.734, 22.172], [7.981, 5.483, 22.599], [2.511, 2.036, 17.364], [10.422, 1.983, 22.542], [5.17, 5.484, 22.548], [2.398, 7.232, 20.781], [6.534, 1.985, 21.072], [0.447, 7.452, 14.457], [0.726, 5.45, 18.905], [3.873, 7.231, 22.173], [3.87, 3.732, 22.172], [10.199, 10.73, 18.512], [10.367, 7.231, 20.582], [5.17, 8.982, 22.545], [2.405, 9.143, 15.233], [2.727, 5.482, 22.594], [3.735, 0.744, 13.302], [9.044, 1.826, 18.306], [9.126, 7.232, 22.173], [7.98, 8.988, 22.599], [0.925, 0.416, 16.888], [5.108, 3.775, 18.449], [0.983, 7.24, 17.072], [5.119, 7.232, 20.588], [10.422, 5.48, 22.538], [5.119, 3.732, 20.59], [2.399, 3.734, 20.777], [10.422, 8.977, 22.541], [5.969, 8.972, 18.835], [9.119, 9.162, 18.246], [3.494, 7.623, 17.682], [3.817, 5.403, 18.706], [5.265, 7.043, 18.392], [1.228, 3.694, 17.039], [7.648, 7.236, 20.789], [7.644, 2.158, 16.79], [7.732, 5.534, 16.265], [3.778, 3.686, 16.872], [5.862, 6.324, 16.618], [8.947, 1.614, 15.484], [1.438, 2.394, 13.481], [3.973, 3.391, 13.908], [6.454, 2.086, 18.817], [0.289, 1.163, 14.93], [0.323, 10.046, 13.998], [3.939, 2.002, 18.744], [3.417, 9.726, 11.766], [0.74, 2.99, 11.646], [6.363, 3.79, 16.312], [4.267, 10.306, 15.15], [3.063, 5.804, 15.53]]}, "run_times": ["melt and quench of 2 cells with the learned potential PET-MAD, 64 runs (154 atoms): 1,883 to 4,346 s each on 4 vCPUs (AMD EPYC, Intel Xeon).", "r²SCAN relaxation, 128 runs (154 atoms): 101 to 874 s each on 16 vCPUs (AMD EPYC, Intel Xeon).", "HSE06 single point, 4 runs (154 atoms): 328 to 434 s each on 16 vCPUs (AMD EPYC)."]}